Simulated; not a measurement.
{"formula": "LaPd2SiP", "space_group": "I4mm", "property": "band gap", "method": {"name": "HSE06, without phonons or spin–orbit coupling", "program": "dft", "known_error": "In our tests HSE06 closed several narrow gaps, of up to 0.3 eV, and an optical one of 0.75 eV. A zero can also be false where the real crystal has a lower symmetry."}, "values": {"band_gap_eV": 0.0}, "structure": {"cell": {"a": 4.227, "c": 10.041}, "sites": [["La", "2a", 0, 0, 0], ["Pd", "4b", 0, 0.5, 0.2502], ["Si", "2a", 0, 0, 0.3755], ["P", "2a", 0, 0, 0.606]], "relaxed_in": "r²SCAN", "starting_structure": "a calculated one from the Open Quantum Materials Database"}, "ground_state": {"method": "r²SCAN", "program": "dft", "energy_above_hull_meV_per_atom": 75, "band_gap_eV": 0.0, "magnetic_order": "none"}, "run_times": {"this_property": ["HSE06 single point with band energies (5 atoms, 243 k-points, bands at 9 k-points): 23 s on 16 vCPUs (AMD EPYC)."]}}